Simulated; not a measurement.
{"series": "C between two crystals of W(110)", "what_changes": "its amount", "about": "These values are gathered from the members' own records, and the series may have further members that aren't given here. A pair of members is compared in the methods that have both. The methods disagree on it if two put it in opposite orders, each by more than any stated margin, and it's otherwise too close to tell if one is within that margin. Signs are counted likewise. A percentage is null where the mean size is within the margin. Agreement between methods doesn't show that they're right.", "quantities": [{"quantity": "the specific resistance at 300 K, in fΩ m²", "methods_and_checks": ["Landauer transmission at zero bias between perfect leads, by plane-wave DFT, with every method on one structure. The value is 1/G − (1/G₁ + 1/G₂)/2, where G₁ and G₂ are the ballistic conductances of the two leads alone. A join with foreign atoms is in the lowest form that was found with the conductors' faces free to rearrange, and not as a process would leave it. Leads of one conductor are aligned or twinned, so their clean join has no ordinary grain boundary and little or no resistance, whereas two conductors' has its own. Its values can differ twofold between nearly tied forms, or between repeats. This method missed its lab check. On sharp joins of 27 pairs of elemental metals, the main method differed from the resistances measured in cold, mostly sputtered multilayers by a factor of 1.8 on average, with 16 too high, and several off by over threefold. A magnet counted by a quarter of the sum of its two spins' resistances. Without the 4 pairs that mix most in those samples the mean factor was 1.6. Where two pairs' measurements differ by over 75%, it ordered them rightly 83% of the time. Through a layer of h-BN it was many orders of magnitude under the one measurement, whose transferred sheet may not have been in clean contact. We found no usable measurement for a conducting liner, a residue or a compound's join."], "members": [{"member": "about 3 C atoms per nm²", "note": "It has 3.5 per nm². From the bottom up, the repeat's layers of atoms around the C are 8 W / 8 W / 2 C / 8 W / 8 W, with 2.3, 1.2, 1.2 and 2.3 Å between their mean heights. The plane there that the fewest bonds between the leads' atoms cross has 90% as many as in the lower crystal, counting a bond as fading from 2.83 to 3.16 Å. Other forms, in r²SCAN: 0.574 (0.04 J/m² higher) and 0.685 (0.07 J/m² higher).", "r²SCAN": 0.597, "PBEsol": 0.554, "LAK": 0.619, "PBEsol+SOC": 0.684}, {"member": "about 7.5 C atoms per nm²", "note": "It has 7.0 per nm². From the bottom up, the repeat's layers of atoms around the C are 8 W / 8 W / 4 C / 8 W / 8 W, with 2.3, 1.3, 1.3 and 2.3 Å between their mean heights. The plane there that the fewest bonds between the leads' atoms cross has 49% as many as in the lower crystal, counting a bond as fading from 2.83 to 3.16 Å. Other forms, in r²SCAN: 1.04 (0.04 J/m² higher) and 1.24 (0.09 J/m² higher)."}, {"member": "about 12 C atoms per nm²", "note": "It has 12.3 per nm². From the bottom up, the repeat's layers of atoms around the C are 8 W / 8 W / 7 C / 8 W / 8 W, with 2.3, 1.4, 1.4 and 2.3 Å between their mean heights. The plane there that the fewest bonds between the leads' atoms cross has 46% as many as in the lower crystal, counting a bond as fading from 2.83 to 3.16 Å. Other forms, in r²SCAN: 1.74 (0.01 J/m² higher) and 1.67 (0.04 J/m² higher).", "r²SCAN": 1.33, "PBEsol": 1.26, "LAK": 1.41, "PBEsol+SOC": 1.45}]}, {"quantity": "the least work of separation that was found, with the foreign atoms free to take either face, in J/m²", "methods_and_checks": ["Plane-wave DFT, at 0 K, with the other methods as single points. A join with foreign atoms is in the lowest form that was found with the conductors' faces free to rearrange, and not as a process would leave it. Leads of one conductor are aligned or twinned, so their clean join has no ordinary grain boundary and little or no resistance, whereas two conductors' has its own. Its values can differ twofold between nearly tied forms, or between repeats. The work of separation is the least that was found for a cut at the join, with the foreign atoms free to take any place on either face, so a fast crack may need more. The leads' atoms only relax after each such move, though that can rebuild a face. None comes from or goes to the bulk on parting, so the faces keep any vacancies of the join. Works of adhesion missed our lab check, on 12 similar pairs, nearly all with Cu. Clean cells at 0 K differed from the measurements, most of which were made hot, by 99% of their size on average (10 too high)."], "members": [{"member": "about 3 C atoms per nm²", "note": "It has 3.5 per nm². From the bottom up, the repeat's layers of atoms around the C are 8 W / 8 W / 2 C / 8 W / 8 W, with 2.3, 1.2, 1.2 and 2.3 Å between their mean heights. The plane there that the fewest bonds between the leads' atoms cross has 90% as many as in the lower crystal, counting a bond as fading from 2.83 to 3.16 Å.", "r²SCAN": 6.05, "PBEsol": 6.27, "RPBE": 5.29}, {"member": "about 7.5 C atoms per nm²", "note": "It has 7.0 per nm². From the bottom up, the repeat's layers of atoms around the C are 8 W / 8 W / 4 C / 8 W / 8 W, with 2.3, 1.3, 1.3 and 2.3 Å between their mean heights. The plane there that the fewest bonds between the leads' atoms cross has 49% as many as in the lower crystal, counting a bond as fading from 2.83 to 3.16 Å.", "r²SCAN": 5.38, "PBEsol": 5.75, "RPBE": 4.67}, {"member": "about 12 C atoms per nm²", "note": "It has 12.3 per nm². From the bottom up, the repeat's layers of atoms around the C are 8 W / 8 W / 7 C / 8 W / 8 W, with 2.3, 1.4, 1.4 and 2.3 Å between their mean heights. The plane there that the fewest bonds between the leads' atoms cross has 46% as many as in the lower crystal, counting a bond as fading from 2.83 to 3.16 Å. On parting, 1 W of the leads moved by over 1 Å (up to 1.3), and the work includes whatever that rebuilding gains.", "r²SCAN": 5.14, "PBEsol": 5.61, "RPBE": 4.38}], "agreement": {"margin": 0.05, "all methods": {"on_each_member's_sign": {"agree": 3, "disagree": 0}, "on_each_pair's_order": {"agree": 3, "disagree": 0}}, "PBEsol against r²SCAN": {"on_each_member's_sign": {"agree": 3, "disagree": 0}, "on_each_pair's_order": {"agree": 3, "disagree": 0}, "mean_difference": 0.353, "mean_absolute_difference_as_percent_of_the_mean_size": 6.4, "mean_absolute_difference_in_changes_between_members_as_percent_of_their_mean_size": 27.5}, "RPBE against r²SCAN": {"on_each_member's_sign": {"agree": 3, "disagree": 0}, "on_each_pair's_order": {"agree": 3, "disagree": 0}, "mean_difference": -0.743, "mean_absolute_difference_as_percent_of_the_mean_size": 13.5, "mean_absolute_difference_in_changes_between_members_as_percent_of_their_mean_size": 5.5}}}]}